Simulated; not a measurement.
{"material": "A free film of polar orthorhombic (Pca2₁) HfO2 with (111) faces, 6 layers of cations thick, at its crystal's own lattice, with 1 × (OH⁻ added on the polarisation's positive face and H⁺ added on its negative one) in the cell", "series": ["A free film of polar orthorhombic (Pca2₁) HfO2 with (111) faces, at its crystal's own lattice, with 1 × (OH⁻ added on the polarisation's positive face and H⁺ added on its negative one) in the cell. What changes is the thickness.", "A free film of polar orthorhombic (Pca2₁) HfO2 with (111) faces, 6 layers of cations thick, at its crystal's own lattice. What changes is what cancels the polarisation's bound charge.", "A free film of a compound in the phase polar orthorhombic (Pca2₁) with (111) faces, 6 layers of cations thick, at its crystal's own lattice, with 1 × (OH⁻ added on the polarisation's positive face and H⁺ added on its negative one) in the cell. What changes is the compound."], "method": "Plane-wave PAW DFT in VASP 6.6.1, with static nuclei and a 600 eV cutoff, on a neutral periodic film of Hf24O49H2 with 14 Å of vacuum and a dipole correction. It was cut from the crystal's r²SCAN+rVV10 structure (indexed on a cell of 5.225, 5.015 and 5.038 Å at 90.0°, 90.0° and 90.0°), with a face of 7.108 × 7.242 Å at 60.8°. Energies are on a 1×2 k-mesh that is shifted off Γ. Levels are on a 2×2 one with Γ, which can miss a band's edge, and so are HSE06's energies, as differences from r²SCAN+rVV10's. One-shot HSE06 is HSE06's energy and levels on r²SCAN+rVV10's orbitals, without self-consistency. There is no vibrational energy, substrate or electrode. The learned potential PET-MAD, with an electrostatic term of ours, relaxed 792 arrangements of a face on 1 cut of the crystal, with the inside held, and then 45 whole films. It also relaxed 2 starts made from the forms that like films take at another thickness or strain, in a smaller cell or in a like compound. With steps from PET-MAD, r²SCAN+rVV10 relaxed 3 structures, and this is the lowest that keeps the phase. The others ended +0.00 and +0.14 eV from it. No larger cell was searched, and no other phase unless this film or a like one fell into it. Every atom was free, with no symmetry. The other functionals' values are single points on that structure and on its crystal's. By our own marks, a film keeps its phase if at most a twentieth of its middle layers' bonds break, as few are new, and as vectors they lie within 0.35 Å of the crystal's on average. A bond that moves by over 1.2 Å counts as broken.", "known_errors": ["We have no measured energy for this sort of ending.", "The crystals' ionisation energies in HSE06, one-shot or self-consistent, against 9 from photoemission on oxides and GaN: 7% off on average (our mark is 10%), and 3 are too large in size; the changes between them are 71% off (mark 50%), and 24 of 27 go the right way. This missed our marks.", "A search with twice the effort, from another seed, found a lower form, by over 0.02 J/m², in 3 of 34 films with an ending or moved ions that keep their phase. The largest gain was 0.09 J/m², or 8% of their mean surface energy.", "The records give the forms so found, but a film with no such start may have missed as much.", "With hydrogen on the faces, the levels depend on which of several nearly tied arrangements is lowest. In 33 of our first 94 watered films with several forms, those within 0.1 eV of each other differed by over 0.5 eV in the vacuum's step, and by up to 1.9 eV, or 30% of an ionisation energy.", "In PBEsol, Quantum ESPRESSO's energies for each area differ from VASP's by 1.1% on average, in 82 of our bare films.", "On average over the 348 of our bare HfO2 films that had both, one-shot HSE06 differs from self-consistent HSE06 by 0.3% in the energy for each area, +0.05 eV (+0.6%) in the ionisation energy and +0.13 eV (+2.5%) in the gap.", "Another code, our DFT code, with its own PAW files, puts the polar, antipolar and tetragonal crystals' r²SCAN+rVV10 energies over the monoclinic's within 2.1 meV per cation of VASP's, and within 3.5%."], "thickness_at_the_crystal's_density_nm": 1.76, "r²SCAN+rVV10_phase": "Of the 81 bonds that its middle has as cut, it has broken 0, and it has made 0 new. As vectors they lie 0.02 Å from the crystal's. The coordination there is 6.8. So it keeps its phase.", "energies": {"about": "The film's energy over that of its crystal and the gases, for the area of its two faces, so it's their mean. The cell takes up 1 H2O, as free molecules at 0 K.", "surface_energy_J_per_m2": {"r²SCAN+rVV10": 1.283, "r²SCAN": 1.06, "PBEsol": 0.999, "LDA": 1.171, "one-shot HSE06": 0.972, "spread_as_percent_of_the_main_value": 24}, "the_compound's_usual_phase": "monoclinic (P2₁/c)", "the_film's_energy_over_that_phase's_crystal_and_the_gases_meV_per_cation": {"r²SCAN+rVV10": 344.6, "r²SCAN": 309.3, "PBEsol": 293.3, "LDA": 322.3, "one-shot HSE06": 298.9}, "its_own_crystal's_part_of_that_meV_per_cation": {"r²SCAN+rVV10": 44.8, "r²SCAN": 61.7, "PBEsol": 60.0, "LDA": 48.6, "one-shot HSE06": 71.9}, "energy_of_the_change_from_the_bare_film_eV": {"for": "each pair of charges", "r²SCAN+rVV10": -2.912, "r²SCAN": -2.68, "PBEsol": -2.579, "LDA": -3.014, "one-shot HSE06": -2.344, "methods_agree_on_the_sign": "yes"}}, "r²SCAN+rVV10_stress": {"about": "The film's stress beyond its crystal's, as the mean of its two faces. It's positive where a face would shrink, and x is along the cell's first axis.", "surface_stress_N_per_m": {"xx": 5.6, "yy": 3.07, "xy": 0.07}}, "r²SCAN+rVV10_polarisation": {"the_crystal's_bound_charge_by_formal_charges": "0.91 e on each face of the cell (33 μC/cm²), positive on the bottom", "opposite_charge_of_the_moved_ions_e": 1, "cations'_mean_shift_against_the_anions_along_x_y_and_the_normal_A": {"in_the_crystal": [0.204, -0.114, -0.168], "in_the_film's_middle": [0.204, -0.118, -0.181]}, "about_that_shift": "The film's is the crystal's, plus the mean change in each middle cation's offset from the centre of the 8 anions that are its nearest in the unstrained crystal.", "that_shift_in_the_middle_along_the_crystal's_as_percent_of_it": 103}, "levels_eV": {"the_top's_vacuum_over_the_bottom's": {"r²SCAN+rVV10": -0.55, "r²SCAN": -0.56, "PBEsol": -0.52, "LDA": -0.5}, "about_the_edges": "Against the vacuum beside each face. The film's own edges are its last filled and first empty levels, wherever in the film they lie. The crystal's edges are those of the bulk, placed by the mean potential at the middle layers' cations, so they leave out surface states and confinement.", "the_film's_own_edges": {"r²SCAN+rVV10": {"top": {"ionisation_energy": 5.96, "electron_affinity": 1.56}, "bottom": {"ionisation_energy": 6.52, "electron_affinity": 2.12}, "gap": 4.4}, "one-shot HSE06": {"top": {"ionisation_energy": 6.73, "electron_affinity": 1.07}, "bottom": {"ionisation_energy": 7.29, "electron_affinity": 1.63}, "gap": 5.66}}, "the_crystal's_edges": {"r²SCAN+rVV10": {"top": {"ionisation_energy": 6.5, "electron_affinity": 1.52}, "bottom": {"ionisation_energy": 7.05, "electron_affinity": 2.08}, "gap": 4.98}, "one-shot HSE06": {"top": {"ionisation_energy": 7.25, "electron_affinity": 1.02}, "bottom": {"ionisation_energy": 7.81, "electron_affinity": 1.58}, "gap": 6.23}}, "change_in_the_crystal's_ionisation_energy_from_the_bare_film_as_the_faces'_mean": {"r²SCAN+rVV10": -0.63, "one-shot HSE06": -0.63, "methods_agree_on_the_sign": "yes"}}, "r²SCAN+rVV10_structure": {"about": "Coordinations are Hoppe's effective ones, with their weighted bond lengths. An anion's charge is Bader's, with its hydrogens'. A face's anions are those down to 1.2 Å under its outer layer of cations.", "space_group_within_0.05_A": "P1", "its_cut_leaves_two_like_faces": false, "the_crystal": {"coordination": 6.8, "bond_A": 2.131, "bader_charge_e": 2.67, "anions": ["4 O on 3 cations at 2.10 Å, -1.32 e", "4 O on 4 cations at 2.17 Å, -1.34 e"]}, "layers_of_cations_from_the_top": {"coordination": [5.9, 6.8, 6.8, 6.8, 6.8, 6.1], "bond_A": [2.11, 2.13, 2.131, 2.132, 2.131, 2.135], "bader_charge_e": [2.64, 2.67, 2.66, 2.67, 2.66, 2.65]}, "spacings_between_them_A": [2.927, 2.944, 2.938, 2.934, 2.95], "their_changes_from_the_crystal's_percent": [-0.4, 0.2, 0.0, -0.2, 0.4], "each_face's_anions_and_any_foreign_ones_inside": {"top": ["1 O on 2 cations at 2.00 Å, -1.28 e", "4 O on 3 cations at 2.14 Å, -1.33 e", "2 O on 4 cations at 2.17 Å, -1.33 e", "1 OH on 2 cations at 2.19 Å, -0.70 e"], "bottom": ["1 O on 2 cations at 2.02 Å, -1.28 e", "4 O on 3 cations at 2.16 Å, -1.33 e", "2 O on 4 cations at 2.18 Å, -1.34 e", "1 OH on 2 cations at 2.25 Å, -0.69 e"]}, "cell_A": [[7.108, 0.0, 0.0], [3.538, 6.319, 0.0], [0.0, 0.0, 32.7]], "fractional_positions": {"H": "0.6345 0.6201 0.7864; 0.3799 0.8364 0.2136", "O": "0.5872 0.5739 0.7630; 0.0777 0.2805 0.7521; 0.6514 0.1747 0.7451; 0.1334 0.6506 0.7436; 0.4843 0.9535 0.7310; 0.0111 0.0007 0.7063; 0.4735 0.4960 0.6961; 0.8479 0.5852 0.6949; 0.2718 0.2647 0.6712; 0.7392 0.9645 0.6616; 0.3307 0.8576 0.6583; 0.8144 0.3081 0.6543; 0.1439 0.6524 0.6391; 0.6715 0.6780 0.6165; 0.1363 0.1744 0.6069; 0.5170 0.2655 0.6045; 0.9255 0.9487 0.5806; 0.3928 0.6562 0.5728; 0.9917 0.5403 0.5690; 0.4744 0.9933 0.5640; 0.8037 0.3357 0.5493; 0.3326 0.3610 0.5266; 0.7953 0.8545 0.5165; 0.1727 0.9526 0.5147; 0.5840 0.6308 0.4911; 0.0515 0.3420 0.4828; 0.6531 0.2224 0.4791; 0.1347 0.6765 0.4742; 0.4629 0.0201 0.4599; 0.9924 0.0452 0.4368; 0.4560 0.5365 0.4270; 0.8283 0.6377 0.4243; 0.2440 0.3138 0.4008; 0.7088 0.0275 0.3934; 0.3169 0.9056 0.3898; 0.7954 0.3601 0.3839; 0.1200 0.7038 0.3728; 0.6529 0.7280 0.3451; 0.1129 0.2215 0.3366; 0.4911 0.3207 0.3336; 0.8910 0.9997 0.3130; 0.3429 0.7330 0.3083; 0.9823 0.5869 0.2989; 0.4470 0.0473 0.2943; 0.7646 0.4051 0.2751; 0.3130 0.3997 0.2521; 0.7761 0.8955 0.2469; 0.0792 0.0520 0.2464; 0.4388 0.7180 0.2322", "Hf": "0.3219 0.3111 0.7291; 0.3270 0.7851 0.7219; 0.8140 0.3312 0.7216; 0.8126 0.8619 0.7202; 0.0060 0.9896 0.6376; 0.9901 0.4788 0.6363; 0.4853 0.5288 0.6324; 0.4712 0.0206 0.6285; 0.6661 0.6695 0.5483; 0.6543 0.1584 0.5448; 0.1423 0.2166 0.5424; 0.1319 0.7031 0.5392; 0.3261 0.3530 0.4584; 0.3142 0.8421 0.4554; 0.8040 0.8980 0.4526; 0.7915 0.3868 0.4490; 0.9873 0.0338 0.3687; 0.9727 0.5287 0.3650; 0.4612 0.5817 0.3631; 0.4525 0.0706 0.3597; 0.6426 0.7291 0.2784; 0.1233 0.2703 0.2753; 0.6359 0.2004 0.2750; 0.1242 0.7671 0.2669"}}, "run_times": ["a crystal's r²SCAN+rVV10 relaxation in VASP, with steps from PET-MAD (12 atoms): 430 s on 8 vCPUs (AMD EPYC).", "a search of the faces with the learned potential PET-MAD, 5 runs (72 to 75 atoms): 297 to 777 s each on 16 vCPUs (AMD EPYC, Intel Xeon).", "a film's r²SCAN+rVV10 relaxation in VASP, with steps from PET-MAD, 5 runs (72 to 75 atoms): 784 to 2,111 s each on 16 vCPUs (AMD EPYC, Intel Xeon).", "relaxations with the learned potential PET-MAD, 3 runs (72 to 75 atoms): 38 to 85 s each on 8 vCPUs (AMD EPYC).", "a film's single points in VASP, in r²SCAN+rVV10, r²SCAN, PBEsol and the LDA, with Bader's charges by critic2, 2 runs (72 to 75 atoms): 1,280 to 1,730 s each on 16 vCPUs (AMD EPYC, Intel Xeon).", "a film's one-shot HSE06 single point in VASP, after one in r²SCAN+rVV10, 2 runs (72 to 75 atoms): 928 to 1,000 s each on 32 vCPUs (AMD EPYC).", "a crystal's single points in VASP, in r²SCAN+rVV10, r²SCAN, PBEsol and the LDA, with Bader's charges by critic2, 2 runs (12 atoms): 207 to 257 s each on 8 vCPUs (AMD EPYC).", "a crystal's one-shot HSE06 single point in VASP, after one in r²SCAN+rVV10, 3 runs (12 atoms): 124 to 188 s each on 8 vCPUs (AMD EPYC).", "a crystal's r²SCAN+rVV10 relaxation in VASP, with steps from PET-MAD (12 atoms): 473 s on 16 vCPUs (AMD EPYC).", "a crystal's single points in VASP, in r²SCAN+rVV10, r²SCAN, PBEsol and the LDA, with Bader's charges by critic2 (12 atoms): 176 s on 16 vCPUs (AMD EPYC).", "a molecule's r²SCAN+rVV10 relaxation in VASP, and its single points in the other functionals (3 atoms): 457 s on 16 vCPUs (AMD EPYC)."]}